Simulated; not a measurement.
{"step": "Al(Me-amd)I* → AlI* + Me-amd*", "abbreviations": {"Me-amd": "N,N'-dimethylacetamidinate, C4H9N2"}, "face": "NiAl(100)", "about": "Part of a network of reactions for the thermal atomic layer deposition of NiAl on itself. The slab was cut from the crystal at rev-vdW-DF2's lattice (a = 2.881 Å), and is 8.6 Å thick, with its lowest 57% of atoms held and Al outermost. In rev-vdW-DF2 its surface energy is 26% above that of the lowest face that was tried, (110), at chemical potentials midway between those of the film's equilibria with its two neighbouring solids. In rev-vdW-DF2's tests of this slab with Cl, CO and an adatom, a finer k-mesh than the energies' moved an energy of adsorption by up to 0.02 eV (1.4%), a wider cell (where the site was the same) by 0.007 eV (0.4%), and more held layers by 0.03 eV (1.9%), where the percentages are of those energies' mean size.", "method": "Plane-wave PAW DFT in our DFT code. rev-vdW-DF2 made the structures and vibrations, from starts that learned potentials proposed, and r²SCAN+rVV10, optB88-vdW and RPBE are single points on those structures. optB88-vdW is close kin to rev-vdW-DF2, so their agreement shows little, and RPBE has no dispersion, so it binds large fragments too weakly. A star marks what is adsorbed. Each fragment is alone in its cell on a clean face, where a film that grows is crowded and rough. Energies are electronic, with no zero-point energy unless they say so. The slab is Al48Ni36, with its lowest 48 atoms held, in a cell of 1.00 nm² by 27.5 Å, with a dipole correction. Its k-mesh is 2×2 shifted for structures and 3×3 shifted for energies, which are extrapolated from a Gaussian smearing of 0.2 eV. Each energy had a search for lower electronic states. rev-vdW-DF2's also tested for a magnet, and the other methods have spin only where it found one. Wavenumbers are with the slab held still, so by the reduced mass the stretch of a bond to one of its atoms is too low, by up to about half where that atom is much the lighter. Reactants and products are each at their lowest found, and apart, from runs that aren't among those timed here. Atoms count as bonded within 1.22 times the sum of their covalent radii plus 0.1 Å, and hollows of different stacking aren't told apart.", "search": "The learned potential PET-MAD began 32 scans, and refined the lowest, which it also tried at 24 other places. Another learned potential climbed from 32 copies of the lowest tops. DFT tried 3 of the lowest paths, and a lower one may exist. Moves between sites and conformers are taken to be faster than the step. One calculator jumped between all these structures, which is the likely cause of any warning on its trajectory's energy.", "known_errors": ["Against 15 barriers of small molecules on Ru, Rh, Ir and NiAl, derived from measurements (three are those of functionals that match molecular beams, one of them RPBE), the mean absolute error was 0.41 eV (46% of the mean size) in rev-vdW-DF2, 0.50 (55%) in r²SCAN+rVV10, 0.35 (39%) in optB88-vdW and 0.16 (18%) in RPBE. On average rev-vdW-DF2 put the 7 from the gas 0.56 eV (77%) too low, the 5 splittings on the surface 0.29 eV (31%) too low and the 3 recombinations 0.28 eV (22%) too high. In rev-vdW-DF2, 29 differences between them of over 0.2 eV (0.87 on average) were 58% off, and 86% had the right sign. So rev-vdW-DF2 missed our pass mark (0.2 eV and 25%, with differences under 50% off and 85% right in sign). RPBE met it. Trends between faces are barely tested. No measured case had a halogen, a precursor or a large ligand, or was on Mo or a silicide.", "In all 26 whole reactions that were checked against tabulated enthalpies (of metal halides, carbonyls and RuO₄), all four methods put the way from the gaseous precursor to the film too far uphill, by a mean 1.6 to 1.9 eV a molecule (47% to 57% of the mean size). Their spread doesn't show this error, and how it's shared among the steps is unknown.", "A random 162 steps were searched again on PET-MAD alone, about three times as hard and from another seed. In rev-vdW-DF2 its top was over 0.1 eV lower (about 14% of a typical barrier) in 24, and that much higher in 11. Only 10 of the lower ones were converged saddles that lead to the products, and those were at most 0.5 eV lower.", "As a test of the program alone, VASP made r²SCAN+rVV10 single points on the same structures for 1099 steps of smaller fragments without spin. Its barriers differed from our DFT code's by a mean 0.004 eV (0.6% of their mean size), and by at most 0.03."], "outcome": "The top is a saddle that was converged on DFT's forces, with a negative curvature along its mode. DFT relaxations from its two sides gave the structures before and after it. Those could stop at 0.05 eV/Å, so either may be a shelf and no true minimum.", "top_above_the_reactants_eV": {"rev-vdW-DF2": 0.63, "r²SCAN+rVV10": 0.73, "optB88-vdW": 0.68, "RPBE": 0.43, "range": "0.30 eV, 49% of their mean size (0.10 eV without RPBE)"}, "reaction_energy_eV": {"rev-vdW-DF2": -0.11, "r²SCAN+rVV10": -0.04, "optB88-vdW": -0.12, "RPBE": -0.39, "range": "0.35 eV, 212% of their mean size (0.08 eV without RPBE)", "signs": "agree"}, "rates": {"about": "By transition-state theory, at kT/h over the highest in free energy of the top and the two sides, with no tunnelling, diffusion or count of equivalent paths. Where two fragments meet, a constant is per site, and is to be multiplied by both coverages. The adsorbate's atoms vibrate harmonically on a rigid slab, with imaginary modes and those under 50 cm⁻¹ raised to that, which understates the entropy of what is loosely bound.", "°C": [200, 300, 400], "forward": {"rev-vdW-DF2_zero_point_change_to_the_top_eV": 0.01, "rev-vdW-DF2_prefactor_over_the_top_at_300_°C_per_s": "4.7e+13", "log10_rate_constant_per_s": {"rev-vdW-DF2": [6.8, 8.1, 9.0], "r²SCAN+rVV10": [5.8, 7.2, 8.2], "optB88-vdW": [6.2, 7.6, 8.5], "RPBE": [8.9, 9.8, 10.4], "range": [3.1, 2.6, 2.2], "range_without_RPBE": [1.0, 0.9, 0.8]}}, "backward": {"rev-vdW-DF2_zero_point_change_to_the_top_eV": 0.04, "rev-vdW-DF2_prefactor_over_the_top_at_300_°C_per_s": "1.4e+13", "log10_rate_constant_per_s": {"rev-vdW-DF2": [4.8, 6.3, 7.3], "r²SCAN+rVV10": [4.5, 6.1, 7.1], "optB88-vdW": [4.2, 5.8, 6.9], "RPBE": [4.0, 5.6, 6.7], "range": [0.8, 0.7, 0.6], "range_without_RPBE": [0.6, 0.5, 0.4]}}}, "in_rev-vdW-DF2": {"apart": {"Al(Me-amd)I*": "Al to 3 Al; N to 1 Al (×2); C to 1 Al", "AlI*": "Al to 4 Al", "Me-amd*": "N to 2 Al (×2); C to 1 Al"}, "along_the_path": {"before": {"eV_against_the_top_on_the_structures_mesh": -0.02, "parting_Al1–N12_Å": 2.18, "bonded": "Al to 2 Al; N to 1 Al (×2)"}, "top": {"eV_against_the_top_on_the_structures_mesh": 0.0, "parting_Al1–N12_Å": 2.52, "bonded": "Al to 2 Al; N to 1 Al (×2)"}, "after": {"eV_against_the_top_on_the_structures_mesh": -0.98, "parting_Al1–N12_Å": 4.47, "bonded": "Al to 4 Al; N to 1 Al (×2)"}}, "at_the_top": {"bonds_to_the_slab_Å": {"Al1–Al(s)": [2.52, 2.6], "N6–Al(s)": [1.97], "N12–Al(s)": [2.0]}, "own_bonds_Å": {"C2–N6": 1.47, "N6–C7": 1.33, "C7–C8": 1.5, "C7–N12": 1.37, "N12–C13": 1.48, "Al1–I17": 2.57}, "bader_charge_e": -1.33, "bader_charges_e": {"Al1": 0.43, "C2": 0.31, "N6": -1.38, "C7": 0.96, "C8": 0.01, "N12": -1.41, "C13": 0.28, "I17": -0.73}, "work_function_eV": {"clean": 4.22, "with_it": 3.92}, "largest_move_of_a_slab_atom_Å": 0.15, "wavenumbers_cm-1": "100i 22 30 77 84 99 117 138 168 188 193 222 237 250 268 317 358 379 426 515 540 612 812 947 998 1020 1079 1092 1105 1122 1137 1325 1347 1373 1403 1409 1424 1428 1436 1447 1458 1497 2898 2908 2938 2951 2975 3004 3005 3022 3060", "structure_Å": "Al1 0.00 0.00 2.06; C2 1.09 -3.89 2.81; H3 0.18 -4.30 2.35; H4 1.84 -4.70 2.83; H5 0.84 -3.59 3.84; N6 1.53 -2.74 2.01; C7 2.29 -1.83 2.62; C8 2.93 -2.11 3.95; H9 2.30 -1.74 4.78; H10 3.08 -3.19 4.08; H11 3.90 -1.62 4.02; N12 2.44 -0.59 2.04; C13 3.15 0.43 2.85; H14 2.78 0.45 3.88; H15 4.24 0.28 2.84; H16 2.93 1.41 2.40; I17 -0.33 0.03 4.61; Al(s) 0.40 1.39 0.00; Al(s) -1.22 -1.16 0.08; Al(s) 1.19 -2.73 0.08; Al(s) 2.74 -0.37 0.08"}}, "notes_on_the_results": {"doubts": ["The minimum just after the top lies 0.30 eV below the products apart, so the way back from there is that much higher."]}, "run_times": ["a search for a fragment's poses with the learned potential PET-MAD (101 atoms): 736 s on 16 vCPUs (AMD EPYC).", "a search for a step's saddles with the learned potential PET-MAD (101 atoms): 1,631 s on 16 vCPUs (Intel Xeon).", "rev-vdW-DF2 search for a saddle and its ends in our DFT code, with the learned potential PET-MAD choosing the steps (101 atoms): 933 s on 16 vCPUs (AMD EPYC).", "rev-vdW-DF2 relaxation of a slab in our DFT code (84 atoms): 53 s on 16 vCPUs (Intel Xeon).", "rev-vdW-DF2 single point on a slab in our DFT code, with a search for lower electronic states, 3 runs (84 to 101 atoms): 37 to 857 s each on 16 vCPUs (AMD EPYC, Intel Xeon).", "r²SCAN+rVV10 single point on a slab in our DFT code, with a search for lower electronic states, 2 runs (84 to 101 atoms): 130 to 581 s each on 16 vCPUs (AMD EPYC, Intel Xeon).", "optB88-vdW single point on a slab in our DFT code, with a search for lower electronic states, 2 runs (84 to 101 atoms): 73 to 173 s each on 16 vCPUs (Intel Xeon).", "RPBE single point on a slab in our DFT code, with a search for lower electronic states, 2 runs (84 to 101 atoms): 44 to 133 s each on 16 vCPUs (Intel Xeon).", "searches for saddles and their ends with a learned potential, and not DFT (101 atoms): 21 s on one shared H100.", "rev-vdW-DF2 force constants of an adsorbate by finite differences in our DFT code, 3 runs (101 atoms): 556 to 612 s each on 16 vCPUs (AMD EPYC)."]}